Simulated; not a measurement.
{"series": "Ions by the loss of Cl from CoFₙCl, in the gas", "what_changes": "the number of F ligands, n", "about": "These values are gathered from the members' own records, and the series may have further members that aren't given here. A pair of members is compared in the methods that have both. The methods disagree on it if two put it in opposite orders, each by more than any stated margin, and it's otherwise too close to tell if one is within that margin. Signs are counted likewise. A percentage is null where the mean size is within the margin. Agreement between methods doesn't show that they're right.", "quantities": [{"quantity": "the threshold at 0 K of dissociative attachment, with the electron on what is lost, in eV", "methods_and_checks": ["A threshold is the least energy that an electron has to bring for the parts at rest, with no barrier or resonance calculated, and a negative one means that the step gives out energy. Single points in PySCF, in a triple-zeta basis with diffuse functions (quadruple zeta for CCSD(T)), on ωB97X-D3(BJ) structures, with a shared spin–orbit shift and, unless the value is vertical, zero-point energy. A member may never have been made. Each ion has the lowest form that any start reached. Other isomers weren't searched for, and may lie lower. Thresholds of attachment aren't checked against measurements."], "members": [{"member": "e⁻ + CoCl → Co + Cl⁻", "note": "The double hybrid lies 0.62 eV outside the other functionals' range for this value. Either side may be wrong, as where one determinant describes a species badly. In the reference determinant of CCSD(T), CoCl is a mixture of spins (⟨S²⟩ is 2.62, against 2.00 for a pure triplet), which makes CCSD(T) and B2GP-PLYP-D3(BJ) less sure. Its own record has more doubts.", "ωB97M-V": 0.57, "PBE0-D3(BJ)": 0.36, "r²SCAN-D4": 0.39, "B2GP-PLYP-D3(BJ)": -0.27, "CCSD(T)": 0.42}, {"member": "e⁻ + CoFCl → CoF + Cl⁻", "note": "The methods disagree on the spin of CoF: the quintet is lower in B2GP-PLYP-D3(BJ), by up to 0.10 eV. The relaxed CoF is taken as the triplet in every method. In ωB97M-V, CoF is a mixture of spins (⟨S²⟩ is 2.34, against 2.00 for a pure triplet), and no energy is corrected for that.", "ωB97M-V": 0.67, "PBE0-D3(BJ)": 0.85, "r²SCAN-D4": 0.76, "B2GP-PLYP-D3(BJ)": 0.95, "CCSD(T)": 0.92}, {"member": "e⁻ + CoF2Cl → CoF2 + Cl⁻", "ωB97M-V": -1.72, "PBE0-D3(BJ)": -1.45, "r²SCAN-D4": -0.85, "B2GP-PLYP-D3(BJ)": -1.8, "CCSD(T)": -1.52}], "agreement": {"margin": 0.05, "all methods": {"on_each_member's_sign": {"agree": 2, "disagree": 1}, "on_each_pair's_order": {"agree": 3, "disagree": 0}}, "PBE0-D3(BJ) against ωB97M-V": {"on_each_member's_sign": {"agree": 3, "disagree": 0}, "on_each_pair's_order": {"agree": 3, "disagree": 0}, "mean_difference": 0.08, "mean_absolute_difference_as_percent_of_the_mean_size": 22.3, "mean_absolute_difference_in_changes_between_members_as_percent_of_their_mean_size": 20.1}, "r²SCAN-D4 against ωB97M-V": {"on_each_member's_sign": {"agree": 3, "disagree": 0}, "on_each_pair's_order": {"agree": 3, "disagree": 0}, "mean_difference": 0.26, "mean_absolute_difference_as_percent_of_the_mean_size": 38.5, "mean_absolute_difference_in_changes_between_members_as_percent_of_their_mean_size": 43.9}, "B2GP-PLYP-D3(BJ) against ωB97M-V": {"on_each_member's_sign": {"agree": 2, "disagree": 1}, "on_each_pair's_order": {"agree": 3, "disagree": 0}, "mean_difference": -0.213, "mean_absolute_difference_as_percent_of_the_mean_size": 40.5, "mean_absolute_difference_in_changes_between_members_as_percent_of_their_mean_size": 46.9}, "CCSD(T) against ωB97M-V": {"on_each_member's_sign": {"agree": 3, "disagree": 0}, "on_each_pair's_order": {"agree": 3, "disagree": 0}, "mean_difference": 0.1, "mean_absolute_difference_as_percent_of_the_mean_size": 20.3, "mean_absolute_difference_in_changes_between_members_as_percent_of_their_mean_size": 16.7}}}, {"quantity": "the threshold at 0 K of dissociative ionisation, in eV", "methods_and_checks": ["A threshold is the least energy that an electron has to bring for the parts at rest, with no barrier or resonance calculated, and a negative one means that the step gives out energy. Single points in PySCF, in a triple-zeta basis with diffuse functions (quadruple zeta for CCSD(T)), on ωB97X-D3(BJ) structures, with a shared spin–orbit shift and, unless the value is vertical, zero-point energy. A member may never have been made. Each ion has the lowest form that any start reached. Other isomers weren't searched for, and may lie lower. The check that follows covers only the members that are marked as within it. On 16 measured thresholds of dissociative ionisation (of halomethanes, three hydrides and three carbonyls), ωB97M-V is off by a mean of 0.25 eV (2.1%), which passes the limit of 3% that was set beforehand, as do its trends."], "members": [{"member": "e⁻ + CoCl → Co⁺ + Cl + 2 e⁻", "note": "The double hybrid lies 0.75 eV outside the other functionals' range for this value. Either side may be wrong, as where one determinant describes a species badly. In the reference determinant of CCSD(T), CoCl is a mixture of spins (⟨S²⟩ is 2.62, against 2.00 for a pure triplet), which makes CCSD(T) and B2GP-PLYP-D3(BJ) less sure. Its own record has more doubts.", "ωB97M-V": 11.41, "PBE0-D3(BJ)": 11.5, "r²SCAN-D4": 11.94, "B2GP-PLYP-D3(BJ)": 10.66, "CCSD(T)": 11.34}, {"member": "e⁻ + CoFCl → CoF⁺ + Cl + 2 e⁻", "ωB97M-V": 12.96, "PBE0-D3(BJ)": 13.0, "r²SCAN-D4": 13.12, "B2GP-PLYP-D3(BJ)": 12.93, "CCSD(T)": 13.01}, {"member": "e⁻ + CoF2Cl → CoF2⁺ + Cl + 2 e⁻", "ωB97M-V": 13.12, "PBE0-D3(BJ)": 13.09, "r²SCAN-D4": 13.25, "B2GP-PLYP-D3(BJ)": 13.04, "CCSD(T)": 13.17}], "agreement": {"margin": 0.05, "all methods": {"on_each_member's_sign": {"agree": 3, "disagree": 0}, "on_each_pair's_order": {"agree": 3, "disagree": 0}}, "PBE0-D3(BJ) against ωB97M-V": {"on_each_member's_sign": {"agree": 3, "disagree": 0}, "on_each_pair's_order": {"agree": 3, "disagree": 0}, "mean_difference": 0.0333, "mean_absolute_difference_as_percent_of_the_mean_size": 0.4, "mean_absolute_difference_in_changes_between_members_as_percent_of_their_mean_size": 7.0}, "r²SCAN-D4 against ωB97M-V": {"on_each_member's_sign": {"agree": 3, "disagree": 0}, "on_each_pair's_order": {"agree": 3, "disagree": 0}, "mean_difference": 0.273, "mean_absolute_difference_as_percent_of_the_mean_size": 2.2, "mean_absolute_difference_in_changes_between_members_as_percent_of_their_mean_size": 23.4}, "B2GP-PLYP-D3(BJ) against ωB97M-V": {"on_each_member's_sign": {"agree": 3, "disagree": 0}, "on_each_pair's_order": {"agree": 3, "disagree": 0}, "mean_difference": -0.287, "mean_absolute_difference_as_percent_of_the_mean_size": 2.3, "mean_absolute_difference_in_changes_between_members_as_percent_of_their_mean_size": 42.1}, "CCSD(T) against ωB97M-V": {"on_each_member's_sign": {"agree": 3, "disagree": 0}, "on_each_pair's_order": {"agree": 3, "disagree": 0}, "mean_difference": 0.01, "mean_absolute_difference_as_percent_of_the_mean_size": 0.5, "mean_absolute_difference_in_changes_between_members_as_percent_of_their_mean_size": 7.0}}}, {"quantity": "the threshold at 0 K of dissociative attachment, with the electron on what remains, in eV", "methods_and_checks": ["A threshold is the least energy that an electron has to bring for the parts at rest, with no barrier or resonance calculated, and a negative one means that the step gives out energy. Single points in PySCF, in a triple-zeta basis with diffuse functions (quadruple zeta for CCSD(T)), on ωB97X-D3(BJ) structures, with a shared spin–orbit shift and, unless the value is vertical, zero-point energy. A member may never have been made. Each ion has the lowest form that any start reached. Other isomers weren't searched for, and may lie lower. Thresholds of attachment aren't checked against measurements."], "members": [{"member": "e⁻ + CoCl → Co⁻ + Cl", "note": "The double hybrid lies 0.63 eV outside the other functionals' range for this value. Either side may be wrong, as where one determinant describes a species badly. In the reference determinant of CCSD(T), CoCl is a mixture of spins (⟨S²⟩ is 2.62, against 2.00 for a pure triplet), which makes CCSD(T) and B2GP-PLYP-D3(BJ) less sure. Its own record has more doubts.", "ωB97M-V": 3.16, "PBE0-D3(BJ)": 3.01, "r²SCAN-D4": 3.05, "B2GP-PLYP-D3(BJ)": 2.37, "CCSD(T)": 2.88}, {"member": "e⁻ + CoFCl → CoF⁻ + Cl", "ωB97M-V": 2.84, "PBE0-D3(BJ)": 2.89, "r²SCAN-D4": 2.79, "B2GP-PLYP-D3(BJ)": 2.88, "CCSD(T)": 2.85}, {"member": "e⁻ + CoF2Cl → CoF2⁻ + Cl", "note": "In the reference determinant of CCSD(T), CoF2⁻ is a mixture of spins (⟨S²⟩ is 2.35, against 2.00 for a pure triplet), which makes CCSD(T) and B2GP-PLYP-D3(BJ) less sure.", "ωB97M-V": -0.08, "PBE0-D3(BJ)": 0.24, "r²SCAN-D4": 0.62, "B2GP-PLYP-D3(BJ)": 0.04, "CCSD(T)": 0.12}], "agreement": {"margin": 0.05, "all methods": {"on_each_member's_sign": {"agree": 2, "disagree": 1}, "on_each_pair's_order": {"agree": 2, "disagree": 1}}, "PBE0-D3(BJ) against ωB97M-V": {"on_each_member's_sign": {"agree": 2, "disagree": 1}, "on_each_pair's_order": {"agree": 3, "disagree": 0}, "mean_difference": 0.0733, "mean_absolute_difference_as_percent_of_the_mean_size": 8.6, "mean_absolute_difference_in_changes_between_members_as_percent_of_their_mean_size": 14.5}, "r²SCAN-D4 against ωB97M-V": {"on_each_member's_sign": {"agree": 2, "disagree": 1}, "on_each_pair's_order": {"agree": 3, "disagree": 0}, "mean_difference": 0.18, "mean_absolute_difference_as_percent_of_the_mean_size": 14.1, "mean_absolute_difference_in_changes_between_members_as_percent_of_their_mean_size": 25.0}, "B2GP-PLYP-D3(BJ) against ωB97M-V": {"on_each_member's_sign": {"agree": 2, "disagree": 0, "too_close_to_tell": 1}, "on_each_pair's_order": {"agree": 2, "disagree": 1}, "mean_difference": -0.21, "mean_absolute_difference_as_percent_of_the_mean_size": 15.6, "mean_absolute_difference_in_changes_between_members_as_percent_of_their_mean_size": 28.1}, "CCSD(T) against ωB97M-V": {"on_each_member's_sign": {"agree": 2, "disagree": 1}, "on_each_pair's_order": {"agree": 2, "disagree": 0, "too_close_to_tell": 1}, "mean_difference": -0.0233, "mean_absolute_difference_as_percent_of_the_mean_size": 8.1, "mean_absolute_difference_in_changes_between_members_as_percent_of_their_mean_size": 14.8}}}]}